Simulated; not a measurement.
{"material": "amorphous Al₀.₇Si₀.₃O₁N₀.₄₃ on GaN", "family": "amorphous insulators on GaN and silicon carbide", "design": {"channel": "GaN", "host": "Al", "guest": "Si", "share": 0.3, "nitrogen": 0.3}, "what": "one cell of amorphous Al₀.₇Si₀.₃O₁N₀.₄₃", "formula": "Al37N23O53Si16", "method": "Quenched from the melt with the learned potential PET-MAD, which also gave the vibrations, and relaxed with its cell in r²SCAN (our DFT code). The gap with vibrations is from one snapshot, so its difference from the gap at rest is noisy. A gap is at Γ. It passes over one filled level for every 20 anions, and up to as many empty ones that are spread over fewer than ten atoms. The optical permittivity is from r²SCAN in VASP.", "check_against_measurements": {"summary": "Barriers for holes were compared with 18 photoemission values from three groups, mostly of simple oxides on GaN. A change of insulator within one group's values was 0.63 eV off, against 1.03 eV for predicting no change, but among the metal oxides alone it was hardly better than predicting no change. Barriers for electrons failed the same check (1.6 eV off, no better than no change), and oxynitrides, the interface's own dipole and the other properties are unchecked.", "properties": {"barrier for holes": {"bar": "missed, with an error in a change of 0.63 eV, where 0.5 was allowed and predicting no change gives 1.03", "least_change_taken_as_resolved": "0.65 eV"}}, "failed": {"barrier for electrons": "an error in a change of 1.63 eV, against a bar of 0.50 and 1.60 for predicting no change"}}, "known_limit": "Against 12 measured cases on GaN and SiC, ten of this method's conduction edges were within about 0.8 eV, as often high as low. MgO's was about 3 eV too low, and that of an oxide of Al and Ti 1.5 eV too high. So a change in the barrier for electrons between insulators was no better than predicting none.", "caveats": ["By our own rule, a cell is partly crystallised if its cations' strongest Bragg peak is over half a perfect crystal's. Glassy ones have 0.15 to 0.4 of it, and some lie between.", "The hybrid's gaps of these glasses can miss those of real films by about 2 eV either way. Silica's is 9.9 eV against a measured 8.9 (Afanas'ev and Stesmans, 2000), and MgO's barriers on GaN are 2.3 eV for holes and 0.1 for electrons, against a measured 1.2 and 2.8 (Supardan and colleagues, 2019)."], "quench_ps": 14.1, "partly_crystallised": false, "gap_ev": {"r2scan": 4.279, "hse06": 5.188, "dielectric_dependent_pbe0": 6.858, "dielectric_dependent_pbe0_with_vibrations": 6.561}, "cations": {"Al": {"anions_around": 4.216, "median_bond_angstrom": 1.836}, "Si": {"anions_around": 4.0, "median_bond_angstrom": 1.67}}, "largest_force_left_ev_angstrom": 0.016, "structure_from_learned_potential": {"lattice_angstrom": [[11.841, 0.0, 0.0], [0.0, 11.841, 0.0], [0.0, 0.0, 11.841]], "sites_fractional": [["O", 0.3595, 0.658, 0.9317], ["O", 0.5239, 0.8742, 0.1944], ["N", 0.1163, 0.745, 0.3197], ["Al", 0.8891, 0.1058, 0.2969], ["N", 0.9214, 0.64, 0.2286], ["Al", 0.9868, 0.2599, 0.1193], ["N", 0.9665, 0.2993, 0.9607], ["N", 0.8025, 0.9558, 0.5232], ["Si", 0.1647, 0.6086, 0.284], ["O", 0.1105, 0.1709, 0.504], ["O", 0.7833, 0.1763, 0.9864], ["N", 0.1762, 0.9482, 0.4723], ["O", 0.1319, 0.4322, 0.8054], ["N", 0.9281, 0.3481, 0.5654], ["Si", 0.8007, 0.0371, 0.6361], ["O", 0.9053, 0.7638, 0.4148], ["O", 0.4486, 0.223, 0.9706], ["Al", 0.799, 0.2619, 0.6403], ["O", 0.5859, 0.393, 0.1314], ["Si", 0.94, 0.4995, 0.2694], ["Al", 0.4968, 0.2465, 0.129], ["Al", 0.7998, 0.9017, 0.1775], ["O", 0.2202, 0.2017, 0.8878], ["Si", 0.305, 0.9585, 0.8078], ["Al", 0.6556, 0.4776, 0.0288], ["Al", 0.6019, 0.7635, 0.2881], ["Si", 0.2007, 0.8974, 0.0474], ["Si", 0.2087, 0.8229, 0.4103], ["Al", 0.2616, 0.6126, 0.5471], ["O", 0.517, 0.2336, 0.751], ["N", 0.1474, 0.6731, 0.8996], ["Al", 0.1268, 0.4324, 0.1372], ["Al", 0.0012, 0.7337, 0.9579], ["Al", 0.6232, 0.6875, 0.7055], ["O", 0.8942, 0.1409, 0.6185], ["Al", 0.1843, 0.9096, 0.6253], ["O", 0.2725, 0.5864, 0.7021], ["Si", 0.8185, 0.6761, 0.1327], ["Si", 0.8304, 0.2775, 0.9126], ["Al", 0.0165, 0.2212, 0.601], ["O", 0.2203, 0.7557, 0.5344], ["N", 0.7602, 0.0208, 0.2737], ["O", 0.6142, 0.0456, 0.8902], ["Al", 0.4182, 0.5881, 0.3683], ["N", 0.3418, 0.2423, 0.1518], ["Al", 0.2733, 0.6933, 0.8062], ["Si", 0.5001, 0.6696, 0.9111], ["N", 0.466, 0.2324, 0.5323], ["Si", 0.9741, 0.7554, 0.3011], ["Al", 0.6083, 0.1804, 0.5266], ["Al", 0.0096, 0.4718, 0.6034], ["O", 0.3211, 0.8342, 0.3363], ["O", 0.2867, 0.834, 0.7463], ["N", 0.9607, 0.4155, 0.1498], ["O", 0.0888, 0.228, 0.733], ["Al", 0.5893, 0.4011, 0.2814], ["Al", 0.2339, 0.4368, 0.6951], ["O", 0.2294, 0.1213, 0.3249], ["Al", 0.061, 0.5603, 0.8347], ["Al", 0.0431, 0.9933, 0.1925], ["N", 0.4823, 0.6726, 0.2643], ["O", 0.6252, 0.5998, 0.5795], ["O", 0.6704, 0.8178, 0.4111], ["O", 0.8325, 0.4609, 0.3484], ["O", 0.714, 0.2957, 0.5163], ["Al", 0.6142, 0.8376, 0.0765], ["N", 0.1945, 0.5724, 0.1469], ["O", 0.9237, 0.7554, 0.8272], ["O", 0.7728, 0.5537, 0.0876], ["O", 0.2639, 0.9501, 0.9384], ["Al", 0.629, 0.1242, 0.2732], ["Al", 0.1026, 0.3092, 0.8878], ["Si", 0.8642, 0.6586, 0.7396], ["O", 0.6919, 0.1252, 0.6401], ["N", 0.1602, 0.4694, 0.5605], ["O", 0.9668, 0.5663, 0.9509], ["O", 0.2852, 0.7943, 0.0992], ["Al", 0.1891, 0.4385, 0.4131], ["O", 0.8071, 0.2841, 0.7816], ["O", 0.0562, 0.8875, 0.6827], ["Al", 0.6861, 0.0768, 0.0143], ["O", 0.8468, 0.7555, 0.6376], ["Al", 0.7046, 0.9664, 0.4111], ["O", 0.5586, 0.5673, 0.9772], ["O", 0.4993, 0.6514, 0.7766], ["Si", 0.2475, 0.2363, 0.2549], ["O", 0.7403, 0.6248, 0.777], ["O", 0.9458, 0.8756, 0.2212], ["O", 0.2867, 0.3282, 0.3606], ["Si", 0.44, 0.2944, 0.6568], ["N", 0.5116, 0.4592, 0.4057], ["Al", 0.3943, 0.7947, 0.2171], ["O", 0.8592, 0.2372, 0.3381], ["N", 0.7158, 0.7638, 0.1822], ["Al", 0.4396, 0.3064, 0.4046], ["N", 0.5413, 0.2559, 0.2933], ["O", 0.1251, 0.2833, 0.2033], ["Al", 0.5693, 0.9055, 0.8312], ["O", 0.8326, 0.9749, 0.7519], ["O", 0.4379, 0.9972, 0.8146], ["N", 0.3014, 0.296, 0.6982], ["O", 0.5973, 0.1306, 0.1243], ["O", 0.8772, 0.7548, 0.0405], ["N", 0.2409, 0.0443, 0.7142], ["O", 0.9569, 0.1148, 0.1543], ["O", 0.4772, 0.4299, 0.6412], ["O", 0.0759, 0.8501, 0.0219], ["Al", 0.9248, 0.8653, 0.7253], ["Al", 0.2411, 0.6579, 0.0282], ["N", 0.074, 0.4948, 0.3234], ["Al", 0.3009, 0.2585, 0.0045], ["Al", 0.8371, 0.3414, 0.4363], ["O", 0.4151, 0.6103, 0.5243], ["Al", 0.891, 0.4631, 0.0203], ["O", 0.7241, 0.9422, 0.0559], ["N", 0.2668, 0.5728, 0.3799], ["N", 0.5473, 0.801, 0.9471], ["Si", 0.139, 0.0715, 0.4171], ["O", 0.6191, 0.8366, 0.7126], ["O", 0.1871, 0.365, 0.011], ["Si", 0.5202, 0.521, 0.5479], ["N", 0.9685, 0.5686, 0.7097], ["Si", 0.2218, 0.182, 0.744], ["Al", 0.8015, 0.8044, 0.5055], ["O", 0.7656, 0.3944, 0.9633], ["O", 0.0241, 0.0455, 0.3372], ["Al", 0.5004, 0.1365, 0.8558], ["O", 0.1787, 0.9914, 0.1432], ["O", 0.6068, 0.0763, 0.4177]]}, "structure_after_r2scan": {"lattice_angstrom": [[11.808, -0.01, -0.028], [-0.01, 11.637, -0.151], [-0.028, -0.151, 11.948]], "sites_fractional": [["O", 0.3564, 0.6501, 0.9337], ["O", 0.5231, 0.877, 0.1978], ["N", 0.1141, 0.7453, 0.3233], ["Al", 0.8936, 0.1023, 0.2876], ["N", 0.9202, 0.6374, 0.2284], ["Al", 0.9886, 0.2532, 0.1123], ["N", 0.9679, 0.2995, 0.9559], ["N", 0.8046, 0.9523, 0.5231], ["Si", 0.1649, 0.6084, 0.2865], ["O", 0.1083, 0.1817, 0.4942], ["O", 0.7909, 0.1667, 0.9754], ["N", 0.1686, 0.9535, 0.4728], ["O", 0.1369, 0.4373, 0.8104], ["N", 0.9263, 0.3536, 0.5636], ["Si", 0.803, 0.0396, 0.6334], ["O", 0.9059, 0.7513, 0.4224], ["O", 0.4518, 0.2282, 0.9709], ["Al", 0.7993, 0.2661, 0.6355], ["O", 0.5886, 0.3929, 0.135], ["Si", 0.9383, 0.4956, 0.2676], ["Al", 0.4984, 0.2452, 0.1293], ["Al", 0.8019, 0.8954, 0.1692], ["O", 0.2244, 0.2043, 0.8829], ["Si", 0.3011, 0.9594, 0.8074], ["Al", 0.6558, 0.4728, 0.0294], ["Al", 0.6007, 0.7618, 0.2875], ["Si", 0.2056, 0.9051, 0.0503], ["Si", 0.2061, 0.8272, 0.4114], ["Al", 0.2616, 0.6169, 0.5498], ["O", 0.5138, 0.2342, 0.7498], ["N", 0.1446, 0.6836, 0.9086], ["Al", 0.1273, 0.43, 0.1419], ["Al", 0.9985, 0.7421, 0.9649], ["Al", 0.6226, 0.6839, 0.7117], ["O", 0.8963, 0.1437, 0.6124], ["Al", 0.1808, 0.9101, 0.621], ["O", 0.2694, 0.5914, 0.7037], ["Si", 0.8178, 0.6738, 0.1339], ["Si", 0.8326, 0.2726, 0.9059], ["Al", 0.0174, 0.2263, 0.5969], ["O", 0.2217, 0.7634, 0.5358], ["N", 0.7623, 0.0169, 0.2691], ["O", 0.6126, 0.0458, 0.8889], ["Al", 0.4169, 0.5898, 0.3719], ["N", 0.3434, 0.2389, 0.1499], ["Al", 0.2704, 0.6951, 0.8128], ["Si", 0.4973, 0.6641, 0.9133], ["N", 0.4664, 0.2294, 0.5296], ["Si", 0.9712, 0.753, 0.3071], ["Al", 0.6095, 0.1783, 0.5226], ["Al", 0.0089, 0.4783, 0.604], ["O", 0.3177, 0.8397, 0.3375], ["O", 0.2895, 0.8308, 0.7512], ["N", 0.9596, 0.41, 0.1482], ["O", 0.0891, 0.231, 0.7293], ["Al", 0.5899, 0.4002, 0.2834], ["Al", 0.2328, 0.4396, 0.6951], ["O", 0.2386, 0.1205, 0.3276], ["Al", 0.0604, 0.5643, 0.8409], ["Al", 0.0453, 0.9811, 0.1776], ["N", 0.4776, 0.6728, 0.2663], ["O", 0.6275, 0.5991, 0.583], ["O", 0.6735, 0.813, 0.4094], ["O", 0.8302, 0.4603, 0.3461], ["O", 0.7147, 0.2959, 0.5111], ["Al", 0.609, 0.8362, 0.0779], ["N", 0.195, 0.5736, 0.1497], ["O", 0.9205, 0.7632, 0.8344], ["O", 0.7748, 0.5505, 0.0843], ["O", 0.2561, 0.9531, 0.9363], ["Al", 0.6301, 0.1192, 0.2701], ["Al", 0.1059, 0.3117, 0.8873], ["Si", 0.8627, 0.6607, 0.7464], ["O", 0.6935, 0.1286, 0.6366], ["N", 0.1591, 0.472, 0.5609], ["O", 0.9657, 0.5693, 0.955], ["O", 0.2866, 0.7988, 0.0996], ["Al", 0.1877, 0.4376, 0.4138], ["O", 0.8093, 0.2867, 0.7768], ["O", 0.0575, 0.8807, 0.6848], ["Al", 0.6884, 0.0743, 0.0108], ["O", 0.8433, 0.7546, 0.6436], ["Al", 0.7121, 0.9638, 0.4067], ["O", 0.5571, 0.5631, 0.9805], ["O", 0.4998, 0.6424, 0.7805], ["Si", 0.2494, 0.2323, 0.2518], ["O", 0.74, 0.6234, 0.7843], ["O", 0.9429, 0.8716, 0.23], ["O", 0.2885, 0.33, 0.3571], ["Si", 0.4395, 0.2934, 0.6536], ["N", 0.5126, 0.46, 0.4071], ["Al", 0.3932, 0.7984, 0.2214], ["O", 0.8639, 0.2352, 0.3345], ["N", 0.7109, 0.7595, 0.1799], ["Al", 0.4396, 0.3031, 0.4035], ["N", 0.5416, 0.253, 0.292], ["O", 0.1254, 0.2767, 0.2009], ["Al", 0.5626, 0.9043, 0.8353], ["O", 0.8361, 0.9831, 0.7498], ["O", 0.4332, 0.9998, 0.819], ["N", 0.3005, 0.297, 0.6929], ["O", 0.6027, 0.1309, 0.1213], ["O", 0.8759, 0.7623, 0.0496], ["N", 0.2388, 0.0424, 0.7117], ["O", 0.9557, 0.1063, 0.1436], ["O", 0.4759, 0.431, 0.6392], ["O", 0.0709, 0.8654, 0.0412], ["Al", 0.9247, 0.868, 0.7273], ["Al", 0.241, 0.6578, 0.0326], ["N", 0.074, 0.4917, 0.3209], ["Al", 0.3032, 0.2592, 0.005], ["Al", 0.8379, 0.3406, 0.4333], ["O", 0.4156, 0.6137, 0.5274], ["Al", 0.8933, 0.4582, 0.0181], ["O", 0.7212, 0.9377, 0.0528], ["N", 0.2651, 0.5748, 0.3842], ["N", 0.5396, 0.8002, 0.9492], ["Si", 0.139, 0.0759, 0.4107], ["O", 0.6151, 0.8343, 0.7186], ["O", 0.1873, 0.364, 0.0141], ["Si", 0.5202, 0.5217, 0.548], ["N", 0.9697, 0.5718, 0.7163], ["Si", 0.2221, 0.1837, 0.74], ["Al", 0.7997, 0.7983, 0.5088], ["O", 0.7645, 0.3873, 0.9629], ["O", 0.031, 0.0473, 0.3239], ["Al", 0.5007, 0.1401, 0.8556], ["O", 0.1877, 0.0029, 0.1452], ["O", 0.6105, 0.0727, 0.4129]]}, "run_times": ["r²SCAN and HSE06 on the channel's crystal in our DFT code (4 atoms): 11 s on 16 vCPUs (Intel Xeon).", "melt, quench and vibrations of the glass with PET-MAD, 6 runs (129 atoms): 1,195 to 3,846 s each on 4 vCPUs (AMD EPYC, Intel Xeon).", "r²SCAN relaxation of the glass in our DFT code, 6 runs (129 atoms): 140 to 285 s each on 16 vCPUs (AMD EPYC, Intel Xeon).", "levels of the glass in our DFT code, once with HSE06 and twice with dielectric-dependent PBE0, 6 runs (129 atoms): 256 to 453 s each on 16 vCPUs (AMD EPYC, Intel Xeon).", "melt and quench of the insulator on the channel with PET-MAD, 10 runs (305 atoms): 853 to 3,348 s each on 16 vCPUs (AMD EPYC, Intel Xeon).", "r²SCAN relaxation of the stack in our DFT code, 10 runs (395 atoms): 332 to 582 s each on 16 vCPUs (AMD EPYC, Intel Xeon)."]}